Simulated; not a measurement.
{"formula": "SrRuO3", "space_group": "I4/mcm", "property": "dilute substitutional solute", "of": {"solute": "Ag"}, "method": {"name": "r²SCAN supercell, relaxed in a fixed cell and corrected for its strain", "program": "dft", "known_error": "In pure non-magnetic metals, plain r²SCAN missed 22 measured heats of solution by 0.13 eV on average and up to 0.5, 32 changes of volume by 0.6 Å³ and up to 3.8, with transition metals' the worst, and 18 bindings with a vacancy by 0.07 eV and up to 0.2, and all three heats at saturation were 0.3 to 0.7 eV too high; no compound was checked; no magnet was checked in this functional."}, "notes": ["One atom of Ag took the place of one of Sr or Ru or O in a ferromagnetic supercell of 60 atoms that repeats every 9.6 Å, and the atoms were relaxed in the fixed cell. Each of four unlike sites was calculated.", "An element's sites are numbered in the order in which the structure lists them.", "The remaining notes are on the crystal's structure and ground state.", "A real form can lie above another if it is made at high pressure or temperature. DFT can also misrank two forms, as r²SCAN puts rutile above anatase, and hcp Co above bcc.", "Without a U, r²SCAN can turn an insulating oxide or halide with moments into a metal.", "r²SCAN can give a metal moments that are too large, or that the real one lacks, and can choose the wrong order."], "caution": "The crystal's structure or ground state is in some doubt; see the notes after the results.", "structure": {"cell": {"a": 5.519, "c": 7.965}, "sites": [["Sr", "4b", 0, 0.5, 0.25], ["Ru", "4c", 0, 0, 0], ["O", "4a", 0, 0, 0.25], ["O", "8h", 0.2059, 0.7059, 0]], "relaxed_in": "r²SCAN", "starting_structure": "a calculated one from the Materials Project"}, "values": {"replaces": "Sr", "heat_of_solution_from_its_element_eV": 0.91, "chemical_potential_of_the_replaced_atom_for_that_heat_from_its_element_eV": -5.42, "heat_of_solution_at_saturation_eV": 0.91, "change_of_volume_Å3_per_solute_atom": -4.2}, "ground_state": {"method": "r²SCAN", "program": "dft", "energy_above_hull_meV_per_atom": 6, "magnetic_order": "ferromagnetic"}, "notes_on_the_results": {"notes": ["Its heat of solution on Sr is 0.91 eV, counted from fcc Ag (space group Fm-3m). That is for the growth of the host that favours the solute most, with a chemical potential, counted from the element at 0 K, of −5.42 eV for Sr, in equilibrium with solid RuO₂ from the Materials Project and solid Sr₅Ru₄O₁₅ (structure by analogy). The heat would be 1.12 eV on Ru, 5.24 eV on O2 and 5.48 eV on O1, in the growth that favours each. So those differences needn't be site preferences. The Ag prefers the site of Sr to that of Ru by 0.21 eV where the host is grown poorest in Sr or Ru, and the site of Sr to that of Ru by 0.37 eV where it is poorest in O. None of the compounds of Ag that were calculated would form first in that growth, so the heat at saturation is the same. The higher the heat at saturation, the less dissolves.", "With the Ag on Sr, relaxing moves the nearest atoms: 12 O by between 0.19 Å inwards and 0.24 Å outwards. The Ag ends 0.04 Å off the site, and as nearest neighbours has 12 O at 2.40 to 3.10 Å. By the cell's stress and the host's bulk modulus, each atom of Ag would shrink the crystal by 4.2 Å³, or 34% of a mean atom's volume. The solute is set against the supercell relaxed without it, which lies 0.09 eV under the undistorted crystal. The Ag has next to no moment. It changes the crystal's net moment by +0.91 μB.", "On Ru the Ag would change the volume by +13.1 Å³, has a moment of 0.14 μB along the host's, and has 6 O at 2.16 to 2.19 Å. On O1 it would change the volume by +18.1 Å³, ends 0.86 Å off the site, has next to no moment, and has 2 O at 2.20 Å and 2 Ru at 2.39 Å.", "With the Ag on O2, a check fails. One Sr lies 6.2 Å away, about as far as the supercell reaches, yet its bond to one O, which is 4.6 Å from the defect, goes from 3.03 to 2.67 Å. So the distortion may be that of the defect and its copies together, and a lone one's may differ. That bears only on a much dearer site's figure.", "No site between the atoms was calculated. Each cell was relaxed again after the Ag had been pushed 0.3 Å off its place, so that no symmetry could hold it. That gained no more than 0.02 eV. A lower form may still have been missed. Zero-point motion and the entropy of vibrations are left out.", "The remaining notes are on the crystal's structure and ground state.", "The crystal lies 6 meV per atom above another structure of this formula, one from the Materials Project in space group Pnma.", "The Ru ions lie on a symmetry axis and, by a rough count from the net moment, may have their d level partly filled, and no run started from a Jahn–Teller distortion that alternates from ion to ion. So r²SCAN could have missed a gap that needs such a distortion, or an order of the orbitals or charges.", "The ground state leaves out spin–orbit coupling, which is strong on Ru, and can change or remove the moments, and with them the order and any gap."]}, "run_times": {"this_property": ["Choice of a supercell: 2 s on 16 vCPUs (AMD EPYC).", "r²SCAN single point, 18 runs (spin-polarised): from 26 s (10 atoms, 1,296 k-points) to 12 min (60 atoms, 216 k-points) on 16 vCPUs (AMD EPYC), summing to 81 min.", "r²SCAN single point (60 atoms, 216 k-points, spin-polarised): 7.4 min on 32 vCPUs (AMD EPYC).", "r²SCAN relaxation in a fixed cell, 12 runs (60 atoms, 3×3×3 k-mesh, spin-polarised): from 61 s (5 steps) to 4.4 min (9 steps) on 16 vCPUs (AMD EPYC), summing to 33 min.", "Together these used 34 vCPU-hours.", "Its runs, timed or not, include those on the perfect crystal, but not any shared ones behind its elements' energies and its competing phases."]}}